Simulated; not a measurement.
{"formula": "W3FeB3", "space_group": "Cmcm", "property": "magnetocrystalline anisotropy and orbital moments", "method": {"name": "r²SCAN with spin–orbit coupling, in the projected form, by second variation, summed by tetrahedra, without the spins' canting", "program": "dft", "known_error": "On 20 ferromagnetic metals in our tests, given their measured structures and orders, it had the measured easy direction for 16 and the anisotropy constant within a factor of two for 10, but another order can reverse its sign. r²SCAN has no unique form for spins that can tilt. On 60 random magnets with small cells, in the DFT code but with smearing, older PAW data and coarser k-meshes, the spin–orbit part in its multicollinear form, which we trust less, differed from the projected form's by a median of 21%, and had the other sign for 6."}, "notes": ["The anisotropy field is 2K/M, the magnetic hardness is √(K/μ₀M²), and the bound on the energy product is for a coercivity as large as that field.", "With so heavy an element, second variation can be a third off a self-consistent result.", "The anisotropy is for 0 K, and includes the dipolar energy. We haven't tested the orbital moments against measurements.", "An element's sites are numbered as they come in the structure.", "The remaining notes are on the crystal's structure and ground state.", "r²SCAN puts the magnetic metals Cr, Fe and Co too low in energy beside many of their compounds, so one that has been made can seem unstable, most of all where that element is among its competing phases.", "r²SCAN can give a metal moments that are too large, or that the real one lacks, and can choose the wrong order."], "values": {"anisotropy_constant_MJ_per_m3": 7.25, "anisotropy_energy_meV_per_magnetic_atom": 3.3, "easy_axis": "a", "hard_axis": "c", "direction_is_clear_of_the_k_point_error": true, "anisotropy_field_T": 70, "magnetic_hardness_parameter": 11.64, "bound_on_the_energy_product_kJ_per_m3": 13, "spin_magnetisation_T": 0.26, "orbital_moments_μB": {"spins along a": {"W1": 0.019, "W2": -0.033, "Fe": 0.139}, "spins along b": {"W1": 0.007, "W2": -0.011, "Fe": 0.083}}}, "structure": {"cell": {"a": 3.135, "b": 8.494, "c": 10.868}, "sites": [["W", "4c", 0, 0.0036, 0.25], ["W", "8f", 0, 0.2915, 0.1075], ["Fe", "4a", 0, 0, 0], ["B", "4c", 0, 0.7114, 0.25], ["B", "8f", 0, 0.4089, 0.6059]], "relaxed_in": "r²SCAN", "starting_structure": "a guess, made by putting other elements into another crystal's structure, and relaxing or resizing it with learned potentials"}, "ground_state": {"method": "r²SCAN", "program": "dft", "energy_above_hull_meV_per_atom": 5, "magnetic_order": "ferromagnetic"}, "notes_on_the_results": {"notes": ["Spin–orbit coupling is added to the collinear state by second variation. In r²SCAN the spin moments within atomic spheres are W1 −0.05, Fe 1.60 μB.", "The easiest direction is a. Spins along b cost 3.28 meV per magnetic atom more, and along c, the hardest, 4.47. The barrier between the first two is K = 7.25 MJ/m³, to within about 0.27 from the k-points and how they are summed.", "In meV per magnetic atom, the energy along b less that along a is made of +3.27 from spin–orbit coupling in second variation with smearing, −0.01 from removing the smearing and +0.01 from the dipolar fields between the atoms (without a sample's shape). Half the change in each element's spin–orbit energy is W +2.87, Fe +0.05, B +0.00. That splits what two elements cause together equally between them, and would add up to the first part if second order were exact.", "Orbital moments are means over a site's atoms, projected on orthogonalised (Löwdin) atomic orbitals, in second variation, and positive where parallel to the atom's spin.", "The dipolar part is summed over the spin density of the run without spin–orbit coupling. It leaves out each atom's field on itself, taking an atom to be all the points that lie nearest to it.", "In its projected form, r²SCAN sees the spin density only along the direction that is being tested, so a tilt of the spins away from that direction has no exchange field. Symmetry lets the spins cant when they lie along some of these directions. The projected form leaves out the energy of that canting, which can exceed the whole anisotropy, and reverse its sign.", "The finest k-mesh has 2,592 points. The directions' energies are summed on it by tetrahedra, which have no smearing but converge more slowly with the k-mesh. The density, the spin and orbital moments and the elements' shares have a Gaussian smearing of 0.1 eV. The PAW data and the cutoff, of 561 eV, are the defaults of the DFT code."]}, "run_times": {"this_property": ["r²SCAN single point (14 atoms, 324 k-points, spin-polarised): 49 s on 4 vCPUs (Intel Xeon).", "NumPy and SciPy, dipolar sum over the spin density: 9 s on 4 vCPUs (Intel Xeon).", "r²SCAN single point with force-theorem magnetic anisotropy, continued from the converged state (14 atoms, 324 k-points, 2,592-point k-mesh for the non-self-consistent bands, spin-polarised): 8.4 min on 4 vCPUs (Intel Xeon).", "Together these used 37 vCPU-minutes."]}}